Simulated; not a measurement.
{"formula": "Ba2Au4Zn3In", "space_group": "P-4m2", "property": "optical response and colour of a metal", "method": {"name": "r²SCAN", "program": "dft", "known_error": "In our tests on 21 metals, its reflectance near 633 nm missed the measured one by 4 percentage points in the median, but by 19 to 28 in copper, TiN and AuAl₂, and in an earlier test by 38 in VN."}, "notes": ["The spectrum is that of independent particles, without local fields or spin–orbit coupling. The free electrons' damping isn't calculated, but taken as 0.1 eV. The transitions between bands are smeared by 0.1 eV, and their lifetimes, which would smooth peaks and dips, are left out.", "A reflectance is a flat surface's at normal incidence, and the colour is that of its mirror reflection in daylight. They and ε are means over polarisations. The film is free-standing and has that mean ε, and the sunlight is AM1.5G. The sphere is far smaller than the wavelength, and a value for a range is a mean over photon energy.", "r²SCAN puts the filled d bands of Au too high, so any transitions from them begin too low, in a true metal by some tenths of an eV.", "The lowest plasmon is taken as the first energy at which ε₁ rises through zero with an ε₂ under 2, or under 5 if that zero is sharp. The strongest peak of energy loss can lie far higher."], "structure": {"cell": {"a": 4.756, "c": 10.43}, "sites": [["Ba", "2g", 0, 0.5, 0.2373], ["Au", "1a", 0, 0, 0], ["Au", "1b", 0.5, 0.5, 0], ["Au", "2g", 0, 0.5, 0.6353], ["Zn", "1c", 0.5, 0.5, 0.5], ["Zn", "2g", 0, 0.5, 0.8864], ["In", "1d", 0, 0, 0.5]], "relaxed_in": "r²SCAN", "starting_structure": "a calculated one from the Alexandria database"}, "values": {"unscreened_plasma_energy_of_free_electrons_eV": 4.16, "least_unscreened_plasma_energy_over_polarisations_eV": 3.24, "polarisation_of_plasmon_and_onset": "across c", "lowest_plasmon_eV": 7.89, "interband_onset_eV": null, "reflectance_percent": {"450 nm": 65, "550 nm": 63, "633 nm": 64, "650 nm": 63}, "permittivity_at_633_nm": {"ε1": -9.4, "ε2": 18}, "interband_ε2": {"0.5 eV": 78, "0.75 eV": 56, "1 eV": 39, "1.25 eV": 25, "1.5 eV": 26, "2 eV": 17, "3 eV": 6.0, "5 eV": 5.4}, "plasmonic_quality_−ε1/ε2_at_633_nm": 0.53, "colour_CIELAB": {"L*": 84, "a*": 1, "b*": -1, "C*": 2}, "sunlight_absorbed_by_an_opaque_piece_percent": 32, "daylight_through_a_10_nm_film_percent": 27, "width_of_hyperbolic_range_eV": 0.0, "absorption_of_a_small_sphere_in_water_um2_per_um3": {"400 to 700 nm": 21, "700 to 1350 nm": 4.8}, "mean_interband_ε2_from_800_to_2500_nm": 41}, "ground_state": {"method": "r²SCAN", "program": "dft", "energy_above_hull_meV_per_atom": 21, "magnetic_order": "none"}, "notes_on_the_results": {"notes": ["The free electrons' plasma energy is 4.16 eV (4.6 across c and 3.2 along c). The plasmon is given for light polarised across c, where the crystal conducts best. That polarisation's ε₁ first rises through zero at 4.17 eV, but with an ε₂ of 3.4 that is too damped to count as a plasmon. With such a loss a zero counts only if its width is under a fifth of its energy, and this one's width is 1.65 eV. The lowest zero that is sharp, or has little loss, is the plasmon at 7.89 eV. By axis, the lowest plasmons are: 7.89 eV (a zero at 4.17 eV is too damped) across c and 3.72 eV (a zero at 0.51 eV is too damped) along c.", "Up to 8 eV, the mean ε₂ of the transitions between bands has a local peak of 5.8 at 5.2 eV. For light polarised across c, the ε₂ of the transitions between bands is already over 1 at 0.3 eV, the lowest energy that is looked at, so no onset is given. A clear window, in which it stays under 1 just above the plasmon, is looked for only where the plasmon lies under 5 eV.", "At 633 nm, depending on the polarisation, it reflects 65% across c and 63% along c, a contrast of 2 points.", "Between 0.5 and 5 eV, a small sphere of it in water absorbs with its most prominent peak at 3.56 eV, where its cross-section for each volume is 117 μm² per μm³ and ε is −3.6 + 2.9i for the polarisation that absorbs most. The sphere's plasmon needs ε₁ near −3.5 and a small ε₂.", "From 4.82 eV to 5.32 eV, ε₁ is negative for one polarisation and positive for another, and that is the widest of several such stretches. But to count as hyperbolic it has to be larger in size than ε₂ in both, and no such range is 0.05 eV wide. Within that stretch it comes nearest at 5.20 eV, where ε is −0.76 + 5.4i across c and 0.97 + 6.6i along c."]}, "run_times": {"this_property": ["r²SCAN single point with independent-particle optics (10 atoms, 294 k-points, 147-point k-mesh for the optics, 152 bands, k·p interpolation between the k-points): 2.1 min on 4 vCPUs (AMD EPYC)."]}}